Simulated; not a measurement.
{"formula": "Ga3AlP4", "space_group": "P-43m", "property": "a dopant's or impurity's charge states, levels and formation energy", "of": {"defect": "interstitial Mo"}, "series": ["Guests between the atoms in Ga3AlP4 (P-43m)", "Mo between the atoms in different crystals"], "results": {"r²SCAN": {"method": {"name": "r²SCAN supercell at one k-point, searched from several starting structures in PBEsol, corrected for its size, and set against HSE06's band edges, with the energies of the states that are stable or nearly so from a larger supercell of 96 atoms", "program": "VASP 6.6.1 for the supercells and the alignment of the band edges, and our DFT code for the host's permittivities, gap in HSE06 and competing phases, with our own scripts for the search, the relaxations and the size correction", "known_error": "As it's run here, against 10 measured levels of interstitials (all in Si or Ge), this method was 0.08 eV off on average, or 7% of the gap (18% at worst), where guessing mid-gap is 27% off. Any that it didn't find in the gap (2) count as at its edge. That passed our mark. As it's run here, against 33 measured levels of 4d and 5d metals on a site (21 in Si or Ge), this method was 0.18 eV off on average, or 14% of the gap (35% at worst), and mostly too high, where guessing mid-gap is 26% off. Any that it didn't find in the gap (5) count as at its edge. That passed our mark. The tests of the method as it's run here weren't blind: the calculation, and our rules for which values count, were refined after results on those cases had been seen, though nothing was fitted to them. Formation energies were checked only for 8 interstitial 3d metals in Si, and were 0.43 eV (16%) from measured ones on average, and mostly too low.", "formation_energies": "They are VASP's, all lowered by 0.03 eV, which is our DFT code's difference from it on single points at a charge of 0, each with its own elements. That is because VASP's PAW files here are lighter."}, "values": {"host_band_gap_in_HSE06_eV": 2.29, "stable_charges": [2, 1, 0], "further_charges_may_be_stable": true, "transition_levels": [{"charges": "+2/+1", "above_valence_band_eV": 0.47, "below_conduction_band_eV": 1.81}, {"charges": "+1/0", "above_valence_band_eV": 1.04, "below_conduction_band_eV": 1.25}], "formation_energy_with_fermi_level_at_valence_band_top_eV": {"+3": 2.43, "+2": 2.38, "+1": 2.85, "0": 3.89}, "formation_energy_with_fermi_level_in_mid_gap_eV": 3.89, "growth_for_these_energies": {"favours_the_defect": "most", "chemical_potentials_from_elements_at_0_K_eV": {"Mo": -0.47}, "in_equilibrium_with": ["solid MoGa₄ (structure by analogy)", "solid GaP from the Materials Project", "solid MoP from the Materials Project"]}, "unpaired_electrons": {"+2": 2, "+1": 1, "0": 0}, "capture_of_a_carrier": {"charge_before": 1, "captures": "electron", "zero_phonon_line_eV": 1.25, "relaxation_energy_eV": 0.14, "mean_phonon_energy_meV": 34, "huang_rhys_factor": 4.0, "classical_barrier_to_nonradiative_capture_eV": 2.28, "emission_peak_if_radiative_eV": 1.11, "emission_width_at_300_K_eV": 0.21}}, "bader_charges": {"method": "Bader's partition of r²SCAN's density in our DFT code, on VASP's structures and spins, in units of e. They are usually much smaller than formal charges.", "by_the_cell's_charge": {"+2": {"guest": 0.67, "nearest_neighbours": [{"element": "Ga", "count": 3, "mean_charge": 0.86, "in_the_perfect_crystal": 0.92}, {"element": "Al", "count": 1, "mean_charge": 2.22, "in_the_perfect_crystal": 2.21}, {"element": "P", "count": 6, "mean_charge": -1.21, "in_the_perfect_crystal": -1.24}]}, "+1": {"guest": 0.49, "nearest_neighbours": [{"element": "Ga", "count": 3, "mean_charge": 0.85, "in_the_perfect_crystal": 0.92}, {"element": "Al", "count": 1, "mean_charge": 2.23, "in_the_perfect_crystal": 2.21}, {"element": "P", "count": 6, "mean_charge": -1.24, "in_the_perfect_crystal": -1.24}]}, "0": {"guest": 0.31, "nearest_neighbours": [{"element": "Ga", "count": 3, "mean_charge": 0.84, "in_the_perfect_crystal": 0.92}, {"element": "Al", "count": 1, "mean_charge": 2.24, "in_the_perfect_crystal": 2.21}, {"element": "P", "count": 6, "mean_charge": -1.27, "in_the_perfect_crystal": -1.24}]}}}, "second_code": {"method": "Our DFT code repeated the stable states in r²SCAN as single points on VASP's structures and spins, with its own PAW files and its own energies of the elements. It then searched each for a lower electronic state, with the spin free and the atoms held. The structures, the band edges, any change in a larger supercell and any hydrogen-like estimate are taken from the first calculation, so those aren't checked.", "levels_above_valence_band": {"(+2/+1)": {"VASP_eV": 0.47, "dft_eV": 0.48, "difference_as_percent_of_the_gap": 0.4}, "(+1/0)": {"VASP_eV": 1.04, "dft_eV": 1.05, "difference_as_percent_of_the_gap": 0.3}}, "formation_energy_from_the_elements_in_mid_gap": {"VASP_eV": 3.46, "dft_eV": 3.42, "difference_as_percent": -0.9}, "search_by_charge": {"+2": "It found no state more than 0.05 eV lower.", "+1": "It found no state more than 0.05 eV lower.", "0": "It found no state more than 0.05 eV lower."}}, "g0w0": {"method": "Our DFT code ran G₀W₀ from r²SCAN, without spin–orbit coupling, on the host's own cell, with a k-mesh of 3×3×3, and on the defect's closed shells, with the supercell's 48 sites and one k-point. A closed shell's quasiparticle gives the level with the atoms held, and our own code corrects that for the cell's size, taking its charge as a point. VASP's energy of the relaxation that follows is added where an electron leaves, and subtracted where one arrives. A level that takes several electrons at once is the mean of its steps. These levels weren't converged in the cell's size or checked against measurements, and a d or f level can depend strongly on the functional from which G₀W₀ starts.", "host's_gap_eV": 2.5, "levels": {"(+1/0)": {"r²SCAN's_level_as_percent_of_HSE06's_gap": 45, "G₀W₀'s_level_above_its_valence_band_eV": 1.12, "as_percent_of_its_gap": 45, "steps": [{"from_charge": 0, "to_charge": 1, "G₀W₀'s_level_with_the_atoms_held_eV": 1.01, "r²SCAN's_relaxation_energy_eV": 0.15, "change_in_a_larger_supercell_eV": -0.04}]}}}}, "HSE06": {"method": {"name": "HSE06 supercell at one k-point, with the atoms relaxed from where r²SCAN left them after a search in PBEsol, and corrected for its size, with r²SCAN's changes of energy in a larger supercell of 96 atoms", "program": "Our DFT code, after the semilocal runs in VASP 6.6.1, with our own scripts for the search, the relaxations and the size correction", "known_error": "As it's run here, against 9 measured levels of interstitials (all in Si or Ge), this method was 0.13 eV off on average, or 12% of the gap (28% at worst), where guessing mid-gap is 26% off. Any that it didn't find in the gap (2) count as at its edge. That missed our pass mark, since it lacked over a fifth of the levels. It gave no value for 1 more. As it's run here, against 33 measured levels of 4d and 5d metals on a site (21 in Si or Ge), this method was 0.12 eV off on average, or 10% of the gap (32% at worst), and mostly too high, where guessing mid-gap is 26% off. Any that it didn't find in the gap (6) count as at its edge. That passed our mark. The tests of the method as it's run here weren't blind: the calculation, and our rules for which values count, were refined after results on those cases had been seen, though nothing was fitted to them."}, "values": {"host_band_gap_eV": 2.29, "stable_charges": [2, 1, 0], "further_charges_may_be_stable": true, "transition_levels": [{"charges": "+2/+1", "above_valence_band_eV": 0.49, "below_conduction_band_eV": 1.8}, {"charges": "+1/0", "above_valence_band_eV": 1.08, "below_conduction_band_eV": 1.2}], "capture_of_a_carrier": {"charge_before": 1, "captures": "electron", "zero_phonon_line_eV": 1.2, "relaxation_energy_eV": 0.16, "mean_phonon_energy_meV": 32, "huang_rhys_factor": 4.9, "classical_barrier_to_nonradiative_capture_eV": 1.73, "emission_peak_if_radiative_eV": 1.05, "emission_width_at_300_K_eV": 0.23}}}, "DD-RSH-CAM": {"method": {"name": "DD-RSH-CAM supercell at one k-point, with the atoms relaxed from where r²SCAN left them after a search in PBEsol, and corrected for its size, with r²SCAN's changes of energy in a larger supercell of 96 atoms", "program": "Our DFT code, after the semilocal runs in VASP 6.6.1, with our own scripts for the search, the relaxations and the size correction", "known_error": "As it's run here, against 9 measured levels of interstitials (all in Si or Ge), this method was 0.23 eV off on average, or 20% of the gap (54% at worst), and mostly too high, where guessing mid-gap is 26% off. Any that it didn't find in the gap (2) count as at its edge. That missed our pass mark, since it lacked over a fifth of the levels. It gave no value for 1 more. As it's run here, against 31 measured levels of 4d and 5d metals on a site (21 in Si or Ge), this method was 0.17 eV off on average, or 13% of the gap (32% at worst), and mostly too high, where guessing mid-gap is 25% off. Any that it didn't find in the gap (6) count as at its edge. That passed our mark. It gave no value for 2 more. The tests of the method as it's run here weren't blind: the calculation, and our rules for which values count, were refined after results on those cases had been seen, though nothing was fitted to them."}, "values": {"host_band_gap_eV": 2.37, "stable_charges": [3, 2, 1, 0], "further_charges_may_be_stable": true, "transition_levels": [{"charges": "+3/+2", "above_valence_band_eV": 0.04, "below_conduction_band_eV": 2.33}, {"charges": "+2/+1", "above_valence_band_eV": 0.6, "below_conduction_band_eV": 1.77}, {"charges": "+1/0", "above_valence_band_eV": 1.18, "below_conduction_band_eV": 1.19}], "capture_of_a_carrier": {"charge_before": 1, "captures": "electron", "zero_phonon_line_eV": 1.19, "relaxation_energy_eV": 0.17, "mean_phonon_energy_meV": 32, "huang_rhys_factor": 5.2, "classical_barrier_to_nonradiative_capture_eV": 1.59, "emission_peak_if_radiative_eV": 1.03, "emission_width_at_300_K_eV": 0.23}}}}, "agreement": "The functionals r²SCAN, HSE06 and DD-RSH-CAM agree that this defect can turn positive (a donor level), but not on its charges: in r²SCAN and HSE06 it is stable at a charge of +2, +1 and 0; in DD-RSH-CAM at +3, +2, +1 and 0. A level counts here however deep it is, and needn't dope the crystal. Further charges may be stable in each. Of the levels that can be compared, (+1/0) differs most: r²SCAN, HSE06 and DD-RSH-CAM put it 45%, 47% and 50% of the way up their gaps, and differ by 5% of the gap. These results aren't independent: the hybrids start from r²SCAN's structures and spins, or from each other's, and try no other charge, and r²SCAN takes HSE06's band edges.", "formation_energy_from_the_elements_in_mid_gap": {"about": "The guest comes from its element at 0 K, and any atom that it replaces returns to its own, so no compound limits their chemical potentials. The Fermi level is in the middle of HSE06's gap, and each method has its own lowest charge there. The elements have r²SCAN's structures and magnetic orders in each method, but for weak moments and moves worth under 0.05 eV, and any change that r²SCAN found in a larger supercell is added in each. Unless it's noted otherwise, the r²SCAN and rev-vdW-DF2 values are VASP's, shifted by our DFT code's difference from it on single points in r²SCAN. The HSE06 value comes from the same code and supercells as its levels, with no dispersion forces. The rev-vdW-DF2 value comes from single points in VASP on r²SCAN's structures and spins, at each charge within 0.5 eV of the lowest in r²SCAN. HSE06's and rev-vdW-DF2's formation energies haven't been checked against measurements. HSE06's value rests on elemental Mo, and a hybrid is poorly suited to a metal with partly filled d bands.", "r²SCAN": {"program": "VASP, shifted towards our DFT code", "charge": 0, "energy_eV": 3.42}, "HSE06": {"program": "our DFT code", "charge": 0, "energy_eV": 3.31, "by_charge_with_fermi_level_at_valence_band_top_eV": {"+2": 1.74, "+1": 2.23, "0": 3.31}}, "rev-vdW-DF2": {"program": "VASP, shifted towards our DFT code", "charge": 0, "energy_eV": 3.42}, "agreement": {"on_the_sign": "they agree", "spread_eV": 0.11, "spread_as_percent_of_the_mean_size": 3}}, "explaining_quantities": {"about": "These are for the first supercell, and the charges that came out stable, except those whose energy is only an estimate. Each functional relaxes from the last one's structure, and stops once it's predicted to gain under 8 meV more (16 in r²SCAN, after its first step), so distances may be a few hundredths of an Å off its own minimum, or still the last one's. One k-point can split bonds that should be equal, by as much as 6% for a soft centre in a narrow gap, and so a splitting of that size doesn't show a real distortion. A guest's move off its site may be false too. Orbitals are Kohn–Sham ones at the supercell's one k-point, which misses the band edges, and count from that functional's own valence-band top with no correction for the cell's charge, so they aren't transition levels. The nearest atoms needn't all be bonded.", "host_band_edges_on_r²SCAN's_structure_with_the_mean_potentials_aligned": {"r²SCAN": {"valence_band_top_eV": 0.0, "conduction_band_bottom_eV": 1.89}, "HSE06": {"valence_band_top_eV": -0.26, "conduction_band_bottom_eV": 2.03}}, "host_static_permittivity_in_r²SCAN_principal_values": [10.9, 10.9, 10.9], "r²SCAN": {"moments_and_shares": "within VASP's atomic spheres", "by_charge": {"+2": {"nearest_atoms_Å": {"Ga": [2.54, 2.61, 2.62], "Al": [2.57], "P": [2.65, 2.66, 2.67, 2.73, 2.74, 2.79]}, "largest_move_of_a_host_atom_Å": 0.26, "the_cell's_moment_μB": 2, "moment_on_the_guest_μB": 1.36, "highest_filled_orbital": {"eV": 0.2, "percent_on_the_guest": 69}, "lowest_empty_orbital": {"eV": 0.8, "percent_on_the_guest": 65}}, "+1": {"nearest_atoms_Å": {"Ga": [2.54, 2.55, 2.55], "Al": [2.55], "P": [2.67, 2.67, 2.73, 2.74, 2.75, 2.76]}, "largest_move_of_a_host_atom_Å": 0.22, "the_cell's_moment_μB": 1, "moment_on_the_guest_μB": 0.7, "highest_filled_orbital": {"eV": 0.48, "percent_on_the_guest": 63}, "lowest_empty_orbital": {"eV": 1.12, "percent_on_the_guest": 68}}, "0": {"nearest_atoms_Å": {"Ga": [2.5, 2.51, 2.51], "Al": [2.53], "P": [2.73, 2.73, 2.73, 2.73, 2.74, 2.74]}, "largest_move_of_a_host_atom_Å": 0.16, "the_cell's_moment_μB": 0, "highest_filled_orbital": {"eV": 0.81, "percent_on_the_guest": 66}, "lowest_empty_orbital": {"eV": 2.22, "percent_on_the_guest": 22}}}}, "HSE06": {"moments_and_shares": "Hirshfeld's and Voronoi's, in our DFT code", "by_charge": {"+2": {"nearest_atoms_Å": {"Ga": [2.57, 2.63, 2.64], "Al": [2.57], "P": [2.64, 2.64, 2.65, 2.71, 2.72, 2.76]}, "largest_move_of_a_host_atom_Å": 0.28, "the_cell's_moment_μB": 2, "moment_on_the_guest_μB": 1.35, "highest_filled_orbital": {"eV": 0.09, "percent_on_the_guest": 46}, "lowest_empty_orbital": {"eV": 1.39, "percent_on_the_guest": 39}}, "+1": {"nearest_atoms_Å": {"Al": [2.55], "Ga": [2.56, 2.57, 2.57], "P": [2.65, 2.66, 2.72, 2.72, 2.73, 2.74]}, "largest_move_of_a_host_atom_Å": 0.23, "the_cell's_moment_μB": 1, "moment_on_the_guest_μB": 0.68, "highest_filled_orbital": {"eV": 0.47, "percent_on_the_guest": 42}, "lowest_empty_orbital": {"eV": 1.76, "percent_on_the_guest": 43}}, "0": {"nearest_atoms_Å": {"Ga": [2.52, 2.52, 2.53], "Al": [2.53], "P": [2.72, 2.72, 2.72, 2.72, 2.72, 2.72]}, "largest_move_of_a_host_atom_Å": 0.17, "the_cell's_moment_μB": 0, "highest_filled_orbital": {"eV": 0.78, "percent_on_the_guest": 45}, "lowest_empty_orbital": {"eV": 2.65, "percent_on_the_guest": 6}}}}, "DD-RSH-CAM": {"moments_and_shares": "Hirshfeld's and Voronoi's, in our DFT code", "by_charge": {"+3": {"nearest_atoms_Å": {"Ga": [2.64, 2.65, 2.65], "Al": [2.64], "P": [2.65, 2.66, 2.66, 2.68, 2.69, 2.69]}, "largest_move_of_a_host_atom_Å": 0.3, "the_cell's_moment_μB": 3, "moment_on_the_guest_μB": 2.13, "highest_filled_orbital": {"eV": -0.7, "percent_on_the_guest": 8}, "lowest_empty_orbital": {"eV": 1.31, "percent_on_the_guest": 44}}, "+2": {"nearest_atoms_Å": {"Al": [2.56], "Ga": [2.57, 2.64, 2.64], "P": [2.65, 2.65, 2.66, 2.7, 2.71, 2.75]}, "largest_move_of_a_host_atom_Å": 0.29, "the_cell's_moment_μB": 2, "moment_on_the_guest_μB": 1.4, "highest_filled_orbital": {"eV": 0.09, "percent_on_the_guest": 46}, "lowest_empty_orbital": {"eV": 1.58, "percent_on_the_guest": 37}}, "+1": {"nearest_atoms_Å": {"Al": [2.55], "Ga": [2.57, 2.57, 2.58], "P": [2.65, 2.65, 2.7, 2.71, 2.72, 2.74]}, "largest_move_of_a_host_atom_Å": 0.24, "the_cell's_moment_μB": 1, "moment_on_the_guest_μB": 0.72, "highest_filled_orbital": {"eV": 0.46, "percent_on_the_guest": 42}, "lowest_empty_orbital": {"eV": 1.97, "percent_on_the_guest": 41}}, "0": {"nearest_atoms_Å": {"Ga": [2.52, 2.53, 2.53], "Al": [2.53], "P": [2.7, 2.71, 2.71, 2.71, 2.71, 2.72]}, "largest_move_of_a_host_atom_Å": 0.18, "the_cell's_moment_μB": 0, "highest_filled_orbital": {"eV": 0.74, "percent_on_the_guest": 45}, "lowest_empty_orbital": {"eV": 2.77, "percent_on_the_guest": 5}}}}}, "structure": {"host": {"relaxed_in": "r²SCAN", "relaxed_by": "our DFT code", "cell": {"a": 5.459}, "sites": [["Ga", "3c", 0, 0.5, 0.5], ["Al", "1a", 0, 0, 0], ["P", "4e", 0.25, 0.25, 0.25]], "starting_structure": "an ordered model of a disordered alloy, made by putting other elements into a structure from the Materials Project or the Crystallography Open Database and relaxing it with the learned potential PET-OMat"}, "defect_in_r²SCAN": {"supercell_vectors_Å": [[-5.459, -5.459, 5.459], [-5.459, 5.459, 5.459], [-5.459, 0.0, -10.919]], "the_16_nearest_atoms_from_the_guest_by_charge_Å": {"+2": [["Ga", -1.4, -1.57, 1.43], ["Al", 1.46, -1.51, -1.48], ["Ga", -1.46, 1.48, -1.58], ["Ga", 1.58, 1.47, 1.47], ["P", -2.65, -0.01, -0.05], ["P", 0.04, 2.66, -0.03], ["P", 0.07, 0.0, 2.67], ["P", 2.73, -0.03, -0.03], ["P", 0.02, -0.03, -2.74], ["P", 0.05, -2.79, -0.05], ["Ga", -1.33, 1.34, 4.05], ["Ga", -4.06, 1.34, 1.32], ["Ga", -1.32, 4.07, 1.32], ["Al", -4.03, -1.41, -1.41], ["Al", 1.43, -1.41, 4.05], ["Al", 1.4, 4.08, -1.38]], "+1": [["Ga", 1.51, 1.49, 1.41], ["Ga", -1.42, -1.55, 1.44], ["Ga", -1.42, 1.5, -1.5], ["Al", 1.46, -1.49, -1.47], ["P", -2.67, -0.03, -0.03], ["P", 0.05, -0.03, 2.67], ["P", 0.01, -0.04, -2.73], ["P", 2.74, -0.04, -0.04], ["P", 0.04, -2.75, -0.04], ["P", 0.03, 2.76, -0.03], ["Ga", -1.31, 1.35, 4.05], ["Ga", -4.06, 1.35, 1.31], ["Al", -4.04, -1.41, -1.39], ["Al", 1.41, -1.41, 4.05], ["Ga", -1.34, 4.11, 1.33], ["Ga", 1.37, 1.33, -4.12]], "0": [["Ga", -1.43, -1.47, 1.44], ["Ga", 1.48, 1.43, 1.44], ["Ga", -1.44, 1.43, -1.48], ["Al", 1.46, -1.45, -1.47], ["P", 0.03, 2.73, -0.03], ["P", 0.04, -2.73, -0.04], ["P", -2.73, -0.03, -0.03], ["P", 0.04, -0.02, 2.73], ["P", 2.74, -0.05, -0.04], ["P", 0.02, -0.04, -2.74], ["Ga", -1.34, 1.34, 4.06], ["Ga", -4.07, 1.34, 1.33], ["Ga", -1.33, 4.08, 1.33], ["Al", -4.06, -1.4, -1.39], ["Al", 1.4, -1.4, 4.07], ["Al", 1.38, 4.09, -1.37]]}}}, "notes": {"on all the methods": ["Charges from +6 to 0 were calculated, in a supercell of 48 atoms whose images lie 9.5 Å apart. There, at one mean-value k-point, away from Γ, VASP relaxed 141 defect structures with PBEsol, and then, with r²SCAN, the best at each charge that the defect held. A relaxation stops, often at its first step in the second functional, once it is predicted to gain under 4 meV more in the first or 8 meV in the second (16 after its first step), and that gain is counted. One that runs out of steps may have up to 50 meV left. The size correction (after Kumagai and Oba) uses a static permittivity of 10.9. Of the structures in PBEsol, 96 began from random places, at charges of +3, +2, +1 and 0. An earlier best structure at each such charge was also relaxed further in PBEsol, towards a tolerance of 0.2 meV. Where PBEsol left other forms near the best there, the lowest few were relaxed in r²SCAN too. Last, one in PBEsol began from the best structure of a nearby charge. That stage found no clearly lower state that is counted.", "Only its likeliest places and some random ones were calculated, so a lower one may have been missed.", "A guest that takes a host atom's site, and leaves that atom between the others, can count as this defect too, but the search often misses such forms. The values aren't compared with those of the two as separate defects, which may cost less.", "Only the nearest neighbours are listed, so longer bonds may be left out.", "Every value leaves out spin–orbit coupling, which in r²SCAN narrows the host's gap by 0.02 eV (1%).", "The host was relaxed with its symmetry kept. On a coarser k-mesh that both codes took, VASP's gap with the supercell's PAW files differs from our DFT code's in HSE06 by +0.000 eV (+0.0%), and in DD-RSH-CAM by +0.007 eV (+0.3%).", "DD-RSH-CAM's share of exact exchange comes from the electronic permittivity in r²SCAN, and wasn't made self-consistent. Fitted to the screening in the random-phase approximation on r²SCAN's bands, its inverse range is 1.25 Å⁻¹.", "The search can still miss a lower structure. In 91 settled defects of a random sample, twelve further random starting structures at each charge that they held lowered the least energy at some Fermi level by over 0.1 eV in 11, in r²SCAN's first supercell. The median of those falls was 0.4 eV (17% of the gap), and the largest 1.9 eV. Counting unstable charges too, 27 of 424 states fell by over 0.1 eV. This record's search had one more round than was tested there, and how often that still misses a structure wasn't measured.", "To scale any error here, 0.1 eV is 4.4% of this crystal's gap in HSE06. The tests and other runs of ours that the methods' notes cite mostly used earlier builds of the programs."], "on r²SCAN": ["Aligned by the mean electrostatic potential, HSE06's valence-band top lies 0.26 eV below r²SCAN's, and its conduction-band bottom 0.14 eV above r²SCAN's, whose gap is 1.89 eV with the supercell's settings. Unless it is said below, a deep level stays put while those edges move, so its depth changes by that edge's shift.", "With r²SCAN, VASP also relaxed the states that are stable or nearly so in a larger supercell, of 96 atoms whose images lie 13.4 Å apart, and corrected them likewise. That changed their energies by +0.12 eV at +3, +0.16 eV at +2, +0.15 eV at +1 and +0.11 eV at 0. The results include those changes, while the structures and the relaxation that follows a capture are the first cell's. Any other charge takes the change of the nearest one that was repeated. Counting from the valence-band top, the first cell alone gave (+2/+1) at 0.48 eV; (+1/0) at 1.08 eV. A still larger cell might move the formation energy by up to as much again, either way.", "At a charge of +2, with two unpaired electrons and 82% of the atoms' spin on one Mo, it has 3 Ga at 2.54 to 2.62 Å, 1 Al at 2.57 Å and 6 P at 2.65 to 2.79 Å. At a charge of +1, with one unpaired electron and 82% of the atoms' spin on one Mo, it has 3 Ga at 2.55 Å, 1 Al at 2.55 Å and 6 P at 2.67 to 2.76 Å. At a charge of 0, it has 3 Ga at 2.51 Å, 1 Al at 2.53 Å and 6 P at 2.73 Å.", "These energies put the crystal 3 meV per atom above its competing phases of other formulas, which is within the functional's error, so it is taken as level with them, which narrows the chemical potentials' range or fixes them. From its element at 0 K, whatever else that would form, it costs 0.47 eV less.", "At a charge of +1 the defect can capture an electron from the conduction-band bottom, which frees 1.25 eV. The atoms then move, by 1.4 amu^½ Å in mass-weighted distance, and give 0.14 eV to phonons, so the emission peaks at 1.11 eV. Of that relaxation, 0.04 eV is the correction for the cell's size, mostly for the ions' polarisation beyond it. The motion and its forces are only those within the cell. By the forces that set off that motion, the phonons' mean energy is 34 meV, and so the Huang–Rhys factor is 4.0. That makes the band 0.16 eV wide at half its height in the cold, and 0.21 eV at 300 K. The two states' parabolas cross 2.3 eV up, which is the classical barrier to capture without light. Any error in HSE06's gap passes into these energies. Stiff modes rule the phonons' mean energy, so the Huang–Rhys factor is a lower bound. This isn't the light of a transition within Mo's own d or f shells, which wasn't calculated. In our tests of an earlier version of this method in GaN, emission peaks were 0.15 to 0.9 eV too low, or 4 to 26% of its gap.", "Where Mo has a partly filled d or f shell, its levels are less sure, since r²SCAN misplaces such a shell. No run was made at a negative charge, since the search stops where PBEsol shows no level of the defect's own for more electrons, so such a state isn't ruled out.", "With the Fermi level at the valence-band top, the formation energy is 5.54 eV at a charge of +6, 4.39 eV at +5 and 3.53 eV at +4. By these runs those charges are never stable, and in a larger cell the defect may not keep them.", "The size correction reaches 2.1 eV in the first supercell, so the energy at a charge of +3 is less sure.", "The chemical potentials rest on energies at 0 K in r²SCAN, by our DFT code, of the elements, the host and any competing phases, each relaxed within its symmetry and searched for lower magnetic states in small cells. Those phases were picked from lists of known and predicted crystals by earlier calculations and learned potentials' estimates, so one may have been missed. Unmeasured cells that seem to be only the host with a little of the guest weren't counted.", "The potentials depend on a compound of which our lists have no measured structure. If it isn't really so stable, the defect would usually cost less."], "on HSE06": ["Our DFT code then relaxed the perfect cell and seven of the defect's structures in HSE06, on the same lattice. The perfect cell's atoms hardly moved. The valence-band top and the gap of 2.29 eV are HSE06's by our DFT code for the crystal's own cell, whose atoms were relaxed likewise, but on a k-mesh and with its symmetry kept. That hardly changed the gap.", "At each structure's end our DFT code searched for a lower electronic state, with the net spin free. The atoms were held in that search, so it can miss a state that is lower only once they have moved. For the states that count it found none more than 0.03 eV lower.", "With r²SCAN, VASP also relaxed the states that are stable or nearly so in a larger supercell, of 96 atoms whose images lie 13.4 Å apart, and corrected them likewise. That changed their energies by +0.12 eV at +3, +0.16 eV at +2, +0.15 eV at +1 and +0.11 eV at 0. HSE06 wasn't run in that cell, and its energies at those charges are given the same changes. Any other charge takes the change of the nearest one that was repeated.", "As the Fermi level rises through the gap, the defect's charge goes from +2 to +1, then 0. (+2/+1) lies 0.49 eV above the valence-band top and 1.80 eV below the conduction-band bottom. (+1/0) lies 1.08 eV above the valence-band top and 1.20 eV below the conduction-band bottom. No negative state was found to be stable in the gap.", "Counting from the valence-band top, the study from r²SCAN's energies, in the same gap, has (+2/+1) at 0.47 eV; (+1/0) at 1.04 eV.", "At a charge of +2, with two unpaired electrons and 68% of the atoms' spin on one Mo, it has 3 Ga at 2.57 to 2.64 Å, 1 Al at 2.57 Å and 6 P at 2.64 to 2.76 Å. At a charge of +1, with one unpaired electron and 67% of the atoms' spin on one Mo, it has 1 Al at 2.55 Å, 3 Ga at 2.57 Å and 6 P at 2.65 to 2.74 Å. At a charge of 0, it has 3 Ga at 2.52 Å, 1 Al at 2.53 Å and 6 P at 2.72 Å.", "The defect's own relaxation in HSE06 gained 0.02 eV at +6, 0.02 eV at +5, 0.02 eV at +4, 0.02 eV at +3, 0.02 eV at +2, 0.01 eV at +1 and 0.01 eV at 0.", "At a charge of +1 the defect can capture an electron from the conduction-band bottom, which frees 1.20 eV. The atoms then move, by 1.4 amu^½ Å in mass-weighted distance, and give 0.16 eV to phonons, so the emission peaks at 1.05 eV. Of that relaxation, 0.04 eV is the correction for the cell's size, mostly for the ions' polarisation beyond it. The motion and its forces are only those within the cell. By the forces that set off that motion, the phonons' mean energy is 32 meV, and so the Huang–Rhys factor is 4.9. That makes the band 0.17 eV wide at half its height in the cold, and 0.23 eV at 300 K. The two states' parabolas cross 1.7 eV up, which is the classical barrier to capture without light. Any error in HSE06's gap passes into these energies. Stiff modes rule the phonons' mean energy, so the Huang–Rhys factor is a lower bound. This isn't the light of a transition within Mo's own d or f shells, which wasn't calculated. This hybrid's light, as it's calculated here, wasn't checked against measurement.", "Where Mo has a partly filled d or f shell, its levels are less sure, since its starting structures and spins come from semilocal functionals, and a hybrid too can misplace such a shell. No run was made at a negative charge, since the search stops where PBEsol shows no level of the defect's own for more electrons, so such a state isn't ruled out."], "on DD-RSH-CAM": ["Our DFT code then relaxed the perfect cell and seven of the defect's structures in DD-RSH-CAM, on the same lattice. The perfect cell's atoms moved by up to 0.01 Å, which gained 0.01 eV, and the defect's structures were given the same moves beforehand. The valence-band top and the gap of 2.38 eV are DD-RSH-CAM's by our DFT code for the crystal's own cell, whose atoms were relaxed likewise, but on a k-mesh and with its symmetry kept. That widened the gap by 0.01 eV. DD-RSH-CAM's share of exact exchange falls from 100% at short range to 11% at long range, which is the inverse of the crystal's electronic permittivity, and is half way between at 0.4 Å.", "At each structure's end our DFT code searched for a lower electronic state, with the net spin free. The atoms were held in that search, so it can miss a state that is lower only once they have moved. For the states that count it found none more than 0.03 eV lower.", "With r²SCAN, VASP also relaxed the states that are stable or nearly so in a larger supercell, of 96 atoms whose images lie 13.4 Å apart, and corrected them likewise. That changed their energies by +0.12 eV at +3, +0.16 eV at +2, +0.15 eV at +1 and +0.11 eV at 0. DD-RSH-CAM wasn't run in that cell, and its energies at those charges are given the same changes. Any other charge takes the change of the nearest one that was repeated.", "As the Fermi level rises through the gap, the defect's charge goes from +3 to +2, then +1, then 0. (+3/+2) lies 0.04 eV above the valence-band top and 2.33 eV below the conduction-band bottom. (+2/+1) lies 0.60 eV above the valence-band top and 1.77 eV below the conduction-band bottom. (+1/0) lies 1.18 eV above the valence-band top and 1.19 eV below the conduction-band bottom. No negative state was found to be stable in the gap.", "Counting from the valence-band top, the study from r²SCAN's energies, in HSE06's gap of 2.3 eV, has (+2/+1) at 0.47 eV; (+1/0) at 1.04 eV. That puts (+2/+1) 1.81 eV and (+1/0) 1.25 eV below HSE06's conduction-band bottom.", "At a charge of +3, with three unpaired electrons and 71% of the atoms' spin on one Mo, it has 3 Ga at 2.65 Å, 1 Al at 2.64 Å and 6 P at 2.65 to 2.69 Å. At a charge of +2, with two unpaired electrons and 70% of the atoms' spin on one Mo, it has 1 Al at 2.56 Å, 3 Ga at 2.57 to 2.64 Å and 6 P at 2.65 to 2.75 Å. At a charge of +1, with one unpaired electron and 70% of the atoms' spin on one Mo, it has 1 Al at 2.55 Å, 3 Ga at 2.58 Å and 6 P at 2.65 to 2.74 Å. At a charge of 0, it has 3 Ga at 2.53 Å, 1 Al at 2.53 Å and 6 P at 2.71 Å.", "The defect's own relaxation in DD-RSH-CAM gained 0.02 eV at +6, 0.01 eV at +5, 0.04 eV at +4, 0.04 eV at +3, 0.03 eV at +2, 0.03 eV at +1 and 0.02 eV at 0.", "At a charge of +1 the defect can capture an electron from the conduction-band bottom, which frees 1.19 eV. The atoms then move, by 1.5 amu^½ Å in mass-weighted distance, and give 0.17 eV to phonons, so the emission peaks at 1.03 eV. Of that relaxation, 0.04 eV is the correction for the cell's size, mostly for the ions' polarisation beyond it. The motion and its forces are only those within the cell. By the forces that set off that motion, the phonons' mean energy is 32 meV, and so the Huang–Rhys factor is 5.2. That makes the band 0.17 eV wide at half its height in the cold, and 0.23 eV at 300 K. The two states' parabolas cross 1.6 eV up, which is the classical barrier to capture without light. Any error in DD-RSH-CAM's gap passes into these energies. Stiff modes rule the phonons' mean energy, so the Huang–Rhys factor is a lower bound. This isn't the light of a transition within Mo's own d or f shells, which wasn't calculated. This hybrid's light, as it's calculated here, wasn't checked against measurement.", "Where Mo has a partly filled d or f shell, its levels are less sure, since its starting structures and spins come from semilocal functionals, and a hybrid too can misplace such a shell. No run was made at a negative charge, since the search stops where PBEsol shows no level of the defect's own for more electrons, so such a state isn't ruled out. That near the valence-band top, and at so high a charge, (+3/+2) may not lie in the gap at all, given the error of the correction for the cell's size."]}, "run_times": ["HSE06 single point, with a search for lower states, in our DFT code, 2 runs (48 to 49 atoms): 96 to 115 s each on 8 vCPUs (AMD EPYC, Intel Xeon).", "HSE06 relaxation, with a search for lower states, in our DFT code, 8 runs (48 to 49 atoms): 35 to 824 s each on 8 vCPUs (AMD EPYC, Intel Xeon).", "HSE06 band edges of the host in our DFT code (8 atoms): 6 s on 16 vCPUs (AMD EPYC).", "HSE06 relaxation of the host's own cell in our DFT code (8 atoms): 9 s on 8 vCPUs (AMD EPYC).", "HSE06 band edges of the host in our DFT code (8 atoms): 7 s on 8 vCPUs (AMD EPYC).", "DD-RSH-CAM single point, with a search for lower states, in our DFT code, 2 runs (48 to 49 atoms): 58 to 88 s each on 8 vCPUs (AMD EPYC).", "DD-RSH-CAM relaxation, with a search for lower states, in our DFT code, 8 runs (48 to 49 atoms): 55 to 1,092 s each on 8 vCPUs (AMD EPYC, Intel Xeon).", "DD-RSH-CAM band edges of the host in our DFT code (8 atoms): 7 s on 16 vCPUs (AMD EPYC).", "DD-RSH-CAM relaxation of the host's own cell in our DFT code (8 atoms): 35 s on 8 vCPUs (Intel Xeon).", "DD-RSH-CAM band edges of the host in our DFT code (8 atoms): 15 s on 8 vCPUs (AMD EPYC).", "HSE06 single point of a reference in our DFT code (1 atoms): 11 s on 8 vCPUs (AMD EPYC).", "r²SCAN single point, with a search for lower states, in our DFT code, 4 runs (48 to 49 atoms): 29 to 134 s each on 8 vCPUs (AMD EPYC, Intel Xeon).", "r²SCAN single point of a reference in our DFT code (1 atoms): 4 s on 8 vCPUs (AMD EPYC).", "G₀W₀ of the host in our DFT code (8 atoms): 7 s on 16 vCPUs (AMD EPYC).", "G₀W₀ of a doped supercell in our DFT code (49 atoms): 134 s on 16 vCPUs (Intel Xeon)."]}